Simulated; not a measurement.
{"formula": "TlCuIO6", "space_group": "P312", "property": "relaxed structure and formation energy", "method": {"name": "r²SCAN", "program": "our DFT code", "known_error": "On oxides and halides in our tests, it missed measured formation enthalpies by 0.07 eV per atom and volumes by 1% on average. Its competing phases and elements may have used any of our builds. Put on one zero, their energies agreed within 0.13 meV per atom in nine of ten, but about one magnetic run in fifty ended in another state."}, "notes": ["A learned potential took the relaxation's first steps, and DFT finished it. No distortion of lower symmetry was looked for, except any that an order of spins or orbitals brings, so the crystal may be unstable against one.", "The values with spin–orbit coupling rest on a further run, with no atom moved and the spins started along c. All the others leave it out. In our tests on six compounds, our DFT code and VASP differed by 0.01 eV per atom on average in the coupling's effect on the formation energy.", "The hull is built from a list of measured and predicted phases of these elements, in the same method. Most of those were relaxed by a learned potential and then loosely by DFT, which in a few left the potential's cell as it was.", "In our tests the cohesive energies of 22 transition metals missed by 0.4 eV per atom on average, and a compound carries its elements' errors in proportion.", "Without spin–orbit coupling, which lowers free atoms of Tl, Pb, Bi and Po, the cohesive energy is too high.", "The states at the Fermi level are averaged over about 0.1 eV.", "The formation energy is relative to hcp Tl, fcc Cu, solid I₂ and O₂ molecules.", "Our list of phases has no other structure of this formula, so none was compared.", "r²SCAN binds monovalent Cu in oxides too weakly against divalent Cu and the metal, by about 0.1 eV for each Cu atom in our test against measurement. So it makes Cu₂O unstable against CuO and Cu, though the real one is stable.", "Without a U, r²SCAN can turn an insulating oxide or halide with moments into a metal.", "r²SCAN can give a metal moments that are too large, or that the real one lacks, and can choose the wrong order."], "caution": "Some of these results are doubtful; see the notes after them.", "structure": {"cell": {"a": 5.181, "c": 4.757}, "sites": [["Tl", "1a", 0, 0, 0], ["Cu", "1d", "1/3", "2/3", 0.5], ["I", "1f", "2/3", "1/3", 0.5], ["O", "6l", 0.3738, 0.0203, 0.7229]], "relaxed_in": "r²SCAN", "before_relaxation": {"source": "a calculated one from the Alexandria database", "space_group": "P312", "cell": {"a": 5.245, "c": 4.891}, "sites": [["Tl", "1a", 0, 0, 0], ["Cu", "1d", "1/3", "2/3", 0.5], ["I", "1f", "2/3", "1/3", 0.5], ["O", "6l", 0.3761, 0.0166, 0.7207]]}}, "values": {"formation_energy_eV_per_atom": -0.505, "energy_above_hull_meV_per_atom": 15, "cohesive_energy_eV_per_atom": 3.2, "band_gap_eV": 0.0, "states_at_fermi_level_per_eV_per_atom": 0.17, "unenhanced_sommerfeld_coefficient_mJ_per_K2_per_mol_of_atoms": 0.39, "density_g_per_cm3": 7.37, "volume_Å3_per_atom": 12.29, "magnetic_order": "ferromagnetic", "kind_of_order_is_decided_in_this_method": false, "net_moment_μB_per_formula_unit": 1.11, "formation_energy_with_spin_orbit_eV_per_atom": -0.481, "band_gap_with_spin_orbit_eV": 0.0, "states_at_fermi_level_with_spin_orbit_per_eV_per_atom": 0.17, "dimensions_of_bonding": 3, "is_polar": false, "nearest_neighbours_Å": {"I–O": 1.9, "Cu–O": 2.04, "Tl–O": 2.3}, "neighbours": {"Tl": "6 O at 2.30 Å [TlO₆ octahedron, angles 86 to 93°]", "Cu": "6 O at 2.04 Å [CuO₆ octahedron, angles 78 to 95°]", "I": "6 O at 1.90 Å [IO₆ octahedron, angles 84 to 92°]", "O": "1 I at 1.90 Å, 1 Cu at 2.04 Å (I–O–Cu 99°) and 1 Tl at 2.30 Å"}, "shortest_distances_of_other_pairs_Å": {"Tl–Cu": 3.82}, "lowest_mixture_of_other_formulas": [{"formula": "Cu(IO3)2", "space_group": "P2_1/m", "share_of_atoms": 0.44, "formation_energy_eV_per_atom": -0.397, "structure_is_from": "the Materials Project"}, {"formula": "Tl6IO12", "space_group": "R-3", "share_of_atoms": 0.253, "formation_energy_eV_per_atom": -0.712, "structure_is_from": "Alexandria"}, {"formula": "TlCu2O4", "space_group": "I4_1/a", "share_of_atoms": 0.218, "formation_energy_eV_per_atom": -0.745, "structure_is_from": "our own calculations"}, {"formula": "O2", "space_group": "C2/m", "share_of_atoms": 0.089, "formation_energy_eV_per_atom": -0.028, "structure_is_from": "the Materials Project"}], "energy_above_that_mixture_meV_per_atom": 15}, "notes_on_the_results": {"notes": ["Through its 6 O, Tl shares corners with 6 Cu and 6 I. Through its 6 O, Cu shares edges with 3 I, and corners with 6 Tl. Through its 6 O, I shares edges with 3 Cu, and corners with 6 Tl.", "The magnetic order is undecided, since the lowest states are too close to rank with confidence.", "A distortion to a lower symmetry strains the crystal by up to 2.6% and shifts atoms by up to 0.07 Å, which is averaged out in the structure that is given. Before that averaging, Cu has 6 O (2 at 1.97, 2 at 1.98 and 2 at 2.15 Å).", "Its electrons could fill whole bands, but these overlap the next by at least 0.96 eV."]}, "run_times": {"relaxation_and_ground_state": ["The learned potential PET-MAD, first guess at the structure, which DFT may not use (9 atoms): 16 s on 4 vCPUs (AMD EPYC).", "Our DFT code, r²SCAN single point, 10 runs: from 4 s (9 atoms, 7×7×7 k-mesh, light settings) to 41 s (9 atoms, 324 k-points, spin-polarised, light settings) on 4 vCPUs, summing to 3.9 min.", "Our DFT code, r²SCAN single point, 11 runs (spin-polarised): from 17 s (18 atoms, 162 k-points, light settings) to 2.4 min (36 atoms, 243 k-points) on 16 vCPUs, summing to 9.2 min.", "Our DFT code, r²SCAN relaxation, 7 runs (spin-polarised): from 21 s (9 atoms, 392 k-points, 5 steps) to 2.7 min (36 atoms, 98 k-points, 9 steps) on 16 vCPUs (Intel Xeon), summing to 11 min.", "Our DFT code, r²SCAN single point with band energies (9 atoms, 900 k-points, bands at 528 k-points, spin-polarised): 61 s on 16 vCPUs (Intel Xeon).", "Our DFT code, r²SCAN single point with density of states (9 atoms, 180 k-points, 1,440-point k-mesh for the density of states, spin-polarised): 54 s on 16 vCPUs (Intel Xeon).", "Our DFT code, r²SCAN+SOC single point with density of states (9 atoms, 180 k-points, 1,440-point k-mesh for the density of states): 96 s on 16 vCPUs (Intel Xeon).", "Together these used 6.5 vCPU-hours."]}}